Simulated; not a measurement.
{"formula": "Zr2Au2In", "space_group": "P4/mbm", "property": "surface energy and work function", "of": {"face": "(1 1 0)", "termination": "half a plane of In, with Zr at 0.83 Å beneath it as cut"}, "method": {"name": "r²SCAN on a slab", "program": "dft", "known_error": "In our r²SCAN tests, work functions were 0.2 eV too low on average and up to 0.7 (37 faces of 16 crystals), and five elements' mean surface energies within 21% of measurement; compounds' are untested."}, "notes": ["The surface stress is rough: in our test on one face of a metal, it went from 0.8 to 1.9 N/m with the mesh and the thickness.", "The cut leaves half of one plane on each side, and a face that ends in a whole plane can have very different values.", "The cut breaks 20.5 Zr–In (3.33 Å), 10.3 Au–In (2.94 Å) and 10.3 Zr–Au (2.80 Å) bonds per nm², for the two new faces together.", "The slab is bare and stoichiometric. A learned potential (PET-OMat) chose its cut and starting positions, from which r²SCAN relaxed it. A reconstruction may have been missed, and no other thickness was tried.", "The values leave out spin–orbit coupling.", "The remaining notes are on the crystal's structure and ground state.", "A real form can lie above another if it is made at high pressure or temperature. DFT can also misrank two forms, as r²SCAN puts rutile above anatase, and hcp Co above bcc."], "structure": {"cell": {"a": 7.482, "c": 3.681}, "sites": [["Zr", "4g", 0.1715, 0.6715, 0], ["Au", "4h", 0.3704, 0.8704, 0.5], ["In", "2b", 0, 0, 0.5]], "relaxed_in": "r²SCAN", "starting_structure": "a calculated one from the Materials Project", "slab": {"atoms": 30, "thickness_A": 15.9, "surface_cell": {"a": 3.68, "b": 10.58, "gamma": 90.0}}}, "values": {"surface_energy_J_per_m2": 1.64, "work_function_eV": 4.14, "tensile_surface_stress_averaged_over_directions_N_per_m": 1.6, "outer_atoms_move_out_from_slab_middle_A": {"In": -0.05}}, "ground_state": {"method": "r²SCAN", "program": "dft", "energy_above_hull_meV_per_atom": 45, "magnetic_order": "none"}, "notes_on_the_results": {"notes": ["Another cut of this face gives 1.6 J/m², as the mean of its two sides.", "Another cut of this face gives 1.54 J/m², as the mean of its two sides.", "The remaining notes are on the crystal's structure and ground state.", "The crystal lies 45 meV per atom above another structure of this formula, one from the Materials Project in space group P4_2/mnm."]}, "run_times": {"this_property": ["The learned potential PET-OMat, first guess at the structure, which DFT may not use (10 atoms): 8 s on 4 vCPUs (AMD EPYC).", "The learned potential PET-OMat, screening and relaxations of candidate slabs, 3 runs (at most 112 atoms): from 50 s (1 face) to 4.5 min (10 faces) on 16 vCPUs, summing to 6.5 min.", "r²SCAN relaxation in a fixed cell, 6 runs (cell with vacuum): from 35 s (20 atoms, 50 k-points, 5 steps) to 2.4 min (60 atoms, 20 k-points, 7 steps) on 16 vCPUs, summing to 7.4 min.", "r²SCAN single point, 11 runs: from 20 s (10 atoms, 1,080 k-points) to 2.1 min (60 atoms, 48 k-points, cell with vacuum) on 16 vCPUs (AMD EPYC), summing to 9.8 min.", "Together these used 6.3 vCPU-hours.", "These runs were for 6 cuts of its faces together."]}}